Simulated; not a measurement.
{"formula": "Sr2SnAs2", "space_group": "P4/mbm", "property": "Mössbauer parameters", "of": {"nucleus": "119Sn"}, "method": {"name": "r²SCAN+rVV10", "program": "dft", "known_error": "In our tests its isomer shifts missed 27 measured ones by 0.12 mm/s on average, and its splittings were typically a quarter off, and too large for tin(II)."}, "notes": ["The parameters are for atoms at rest. Velocities are for the γ ray of 23.87 keV. The splitting has the sign of eQVzz, for the excited level's tabulated quadrupole moment Q of −132 mb (Stone, IAEA, INDC(NDS)-0833, 2021).", "The isomer shift is against CaSnO₃ or SnO₂, from the density at the nucleus by a straight line that is fitted to the measured shifts of 27 sites. How well it ranks similar crystals hasn't been tested.", "Spin–orbit coupling is left out, which can move the gradients at and beside Sn. In our tests it moved some heavy elements' by next to nothing, and Bi's in Bi₂Se₃ by over half."], "values": {"sites": {"Sn": {"isomer_shift_mm_per_s": 2.69, "quadrupole_splitting_mm_per_s": 2.19, "Vzz_1e21_V_per_m2": -26.4, "asymmetry": 0, "Vzz_axis": "along c"}}}, "structure": {"cell": {"a": 7.833, "c": 4.471}, "sites": [["Sr", "4g", 0.1778, 0.6778, 0], ["Sn", "2b", 0, 0, 0.5], ["As", "4h", 0.3811, 0.8811, 0.5]], "relaxed_in": "r²SCAN+rVV10", "starting_structure": "a calculated one from the Alexandria database"}, "ground_state": {"method": "r²SCAN+rVV10", "program": "dft", "energy_above_hull_meV_per_atom": 133, "magnetic_order": "none"}, "notes_on_the_results": {"notes": ["At Sn, a coarser mesh of k-points changes the quadrupole splitting by 0.13 mm/s.", "By Löwdin's projections, Sn's valence shell holds 1.54 s and 2.43 p electrons, of which the p orbital along the axis of Vzz holds 1.05 electrons, and the two across it 0.69 each on average. These counts move charge from anions to cations, so they compare only between sites with like neighbours, and to about 0.03 electron. In our tests such counts followed large changes of a gradient, but not always those of about 10%. In a few test crystals an s electron was worth about +3.6 mm/s of shift, and a p electron −0.4."]}, "run_times": {"this_property": ["r²SCAN+rVV10 single point with electric field gradients, 2 runs (10 atoms): 10 s (686 k-points) and 11 s (1,458 k-points) on 16 vCPUs (AMD EPYC).", "r²SCAN+rVV10 single point (10 atoms, 350 k-points): 23 s on 4 vCPUs (Intel Xeon).", "Together these used 7.1 vCPU-minutes."]}}